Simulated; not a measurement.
{"formula": "Li4Cr2Sn3V3O16", "space_group": "P1", "property": "orbital make-up of the electronic states", "method": {"name": "r²SCAN+U (U = 1 eV on Cr and 1 eV on V), with Löwdin's projections of the states", "program": "our DFT code", "known_error": "In our tests on eleven compounds of Cr to Ni, VASP's U, which acts on other orbitals than our DFT code's, gave the d states 1 to 9 points more of the valence edge, in one made the lowest empty state another band's, and moved the d states' centre up by up to 0.4 eV and the anion's p down by up to 0.6 in the five where those were compared, while another choice of orbitals often changes a share by 10 to 60% of itself."}, "notes": ["Our DFT code projects the states on free atoms' orbitals, made orthogonal by Löwdin's method, and our own script averages over energy, so counts and shares are approximate.", "A shell's centre is the mean energy of the middle 80% of its filled states, over all its element's atoms, and its marks are the means around their 10% and 90% points. Its count includes its share of the bonds, so a formally empty shell has one too.", "What a shell has below the lowest energy that is counted, as in the 2s bands of N, O and F, is left out, so its count can be short.", "Energies are from the valence-band top, and states are counted down to −12 eV, or −17 for Sn 5s. A shell may have gaps between its marks, so its centre is a mean and needn't be a level. Weight in a distant band can pull a mark far out, and the centre too.", "The U lowers the filled states of the shell that it acts on and raises the empty ones, so these figures depend on its size.", "The shares of the highest filled and the lowest empty state are means over any states that are degenerate with them. Those within 0.3 eV can differ, since a flatter band nearby can outweigh that state.", "The rest of the states lies in shells that aren't named, such as most elements' outer s, or in no orbital, as between the atoms. Most metals' empty p shells aren't projected on, so their neighbours' counts and shares take in part of that weight.", "These states are calculated without spin–orbit coupling, which would split Sn 5p.", "The remaining notes are on the crystal's structure and ground state.", "In our tests on oxides, the gap in r²SCAN with a U missed measured ones by 0.5 eV on average, and was about as often too wide as too narrow.", "r²SCAN+U can choose the wrong magnetic order, or give one to a crystal that really has none."], "caution": "The crystal's structure or ground state is in some doubt; see the notes after the results.", "structure": {"cell": {"a": 6.017, "b": 6.026, "c": 9.505, "alpha": 89.76, "beta": 89.77, "gamma": 60.24}, "sites": [["Li", "1a", 0, 0, 0], ["Li", "1a", 0.0199, 0.9887, 0.4908], ["Li", "1a", 0.352, 0.2979, 0.5936], ["Li", "1a", 0.6935, 0.6114, 0.0991], ["Cr", "1a", 0.3511, 0.2979, 0.0065], ["Cr", "1a", 0.6909, 0.629, 0.5031], ["Sn", "1a", 0.1835, 0.6266, 0.2778], ["Sn", "1a", 0.3569, 0.7966, 0.7777], ["Sn", "1a", 0.8498, 0.7975, 0.7776], ["V", "1a", 0.2164, 0.1175, 0.2712], ["V", "1a", 0.6847, 0.1443, 0.285], ["V", "1a", 0.8492, 0.3052, 0.7765], ["O", "1a", 0.0199, 0.9662, 0.6735], ["O", "1a", 0.0272, 0.9734, 0.1824], ["O", "1a", 0.063, 0.4329, 0.1463], ["O", "1a", 0.1753, 0.1405, 0.8887], ["O", "1a", 0.1797, 0.6426, 0.9], ["O", "1a", 0.3423, 0.2948, 0.3909], ["O", "1a", 0.3519, 0.8087, 0.389], ["O", "1a", 0.4865, 0.0066, 0.1522], ["O", "1a", 0.5034, 0.4331, 0.1477], ["O", "1a", 0.5392, 0.9271, 0.6421], ["O", "1a", 0.5443, 0.4821, 0.6457], ["O", "1a", 0.6832, 0.6353, 0.8947], ["O", "1a", 0.6873, 0.1392, 0.8897], ["O", "1a", 0.8455, 0.8154, 0.3911], ["O", "1a", 0.8621, 0.2978, 0.3818], ["O", "1a", 0.9784, 0.4833, 0.6464]], "relaxed_in": "r²SCAN+U (U = 1 eV on Cr and 1 eV on V)", "starting_structure": "a calculated one from the Materials Project"}, "values": {"filled_shells": {"Cr 3d": {"electrons_per_atom": 4.0, "centre_eV": -2.8, "lower_mark_eV": -5.5, "upper_mark_eV": -1.3}, "Sn 5s": {"electrons_per_atom": 0.6, "centre_eV": -7.75, "lower_mark_eV": -8.3, "upper_mark_eV": -4.4}, "Sn 5p": {"electrons_per_atom": 0.9, "centre_eV": -5.5, "lower_mark_eV": -6.4, "upper_mark_eV": -3.5}, "V 3d": {"electrons_per_atom": 3.1, "centre_eV": -2.64, "lower_mark_eV": -5.9, "upper_mark_eV": -0.1}, "O 2p": {"electrons_per_atom": 5.0, "centre_eV": -3.94, "lower_mark_eV": -6.2, "upper_mark_eV": -2.3}}, "shares_within_0.3_eV_of_the_valence_band_top_percent": {"V 3d": 78, "O 2p": 17, "Cr 3d": 1, "Sn 5s": 1, "Sn 5p": 1, "the rest": 2}, "shares_within_0.3_eV_of_the_conduction_band_bottom_percent": {"V 3d": 78, "O 2p": 17, "Cr 3d": 2, "the rest": 2}, "shares_of_the_highest_filled_state_percent": {"V 3d": 75, "O 2p": 20, "Cr 3d": 2, "Sn 5p": 2, "the rest": 1}, "shares_of_the_lowest_empty_state_percent": {"V 3d": 78, "O 2p": 17, "Cr 3d": 3, "the rest": 2}, "other_spins_edge_below_the_valence_band_top_eV": 0.03, "other_spins_edge_above_the_conduction_band_bottom_eV": 0.72, "top_and_bottom_have_opposite_spins": false}, "ground_state": {"method": "r²SCAN+U", "program": "our DFT code", "energy_above_hull_meV_per_atom": 72, "magnetic_order": "ferrimagnetic", "kind_of_order_is_decided_in_this_method": false}, "notes_on_the_results": {"notes": ["The remaining notes are on the crystal's structure and ground state.", "The magnetic order is undecided, since the lowest states are too close to rank with confidence.", "The gap depends on the order: in r²SCAN+U and on the same k-points, another state, with opposed spins and no net moment, has a gap that is 0.06 eV wider.", "The electrons with a U may settle in several states, and this is the lowest that a search found in this cell."]}, "run_times": {"this_property": ["Our DFT code, r²SCAN+U single point with density of states (28 atoms, 108 k-points, 726-point k-mesh for the density of states, spin-polarised): 12 min on 16 vCPUs (Intel Xeon)."]}}